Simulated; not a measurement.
{"formula": "Cs4PbBr6", "space_group": "R-3c", "property": "the optical frequencies, with the atoms that move in each", "method": {"name": "lattice dynamics at Γ, starting from the crystal as relaxed in BLYP", "program": "our DFT code", "run_in": "BLYP", "as_run": ["Our DFT code calculated the vibrations at Γ by perturbation theory in BLYP, for the relaxed crystal."], "in_general": "The harmonic frequencies at the zone centre of the primitive cell are calculated in the ground state's own method and magnetic order, for a metal or an insulator. They leave out the longitudinal shift, anharmonicity and the rest of the zone, so they can't show that a crystal is stable. Against 15 or more crystals' measurements, r²SCAN's and HSE06's highest frequency was typically 2 or 3% off, more if soft. Our DFT code gives the force constants, or VASP the forces on displaced atoms, from which our own scripts take them. The scripts impose the crystal's symmetry and the acoustic sum rule, and find the modes."}, "notes": ["Our DFT code calculated the vibrations at Γ by perturbation theory in BLYP, for the relaxed crystal."], "caution": "Some of these results are doubtful; see the notes after them.", "structure": {"cell": {"a": 14.495, "c": 17.94}, "sites": [["Cs", "6a", 0, 0, 0.25], ["Cs", "18e", 0.3733, 0, 0.25], ["Pb", "6b", 0, 0, 0], ["Br", "36f", 0.0297, 0.189, 0.399]], "relaxed_in": "BLYP", "starting_structure": "a measured one from the Crystallography Open Database"}, "values": {"lowest_optical_vibration_at_Γ_in_cm⁻¹": 18, "highest_vibration_at_Γ_without_the_longitudinal_shift_in_cm⁻¹": 110}, "notes_on_the_results": {"notes": ["Optical vibrations at Γ in cm⁻¹, each with the element that has the largest share of its kinetic energy: 18 (×2, 63% Cs), 26 (96% Cs), 26 (×2, 64% Cs), 27 (50% Cs), 28 (57% Br), 29 (×2, 42% Cs), 30 (×2, 98% Cs), 32 (49% Cs), 34 (×2, 56% Cs), 35 (60% Cs), 36 (48% Cs), 36 (96% Br), 37 (62% Cs), 37 (×2, 81% Cs), 40 (×2, 95% Cs), 42 (72% Cs), 43 (×2, 64% Cs), 44 (54% Cs), 44 (×2, 90% Br), 45 (×2, 76% Cs), 46 (88% Br), 48 (66% Br), 51 (×2, 86% Br), 53 (×2, 66% Br), 53 (×2, 86% Br), 56 (70% Cs), 59 (×2, 78% Br), 62 (×2, 93% Br), 65 (×2, 83% Br), 67 (×2, 90% Br), 69 (57% Br), 74 (100% Br), 75 (100% Br), 76 (×2, 53% Pb), 78 (54% Cs), 82 (41% Cs), 85 (53% Pb), 86 (×2, 100% Br), 90 (×2, 53% Br), 93 (×2, 95% Br), 108 (99% Br), 110 (100% Br). In a polar crystal these are the transverse frequencies.", "The lowest frequency is too near zero to tell whether the crystal would distort, since for such a vibration a real one under 20 cm⁻¹ can't be told from an imaginary one.", "Each element's frequency in cm⁻¹, if one of its atoms moved in every primitive cell, all in step, with the other atoms held, as a root mean square over sites and directions: Cs 42, Pb 63 and Br 64. The root mean square of all the frequencies at Γ, with the three acoustic ones as zero, is 57 cm⁻¹."], "on_the_method": {"caveats": ["The lowest frequency is too near zero to tell whether the crystal would distort, since for such a vibration a real one under 20 cm⁻¹ can't be told from an imaginary one."]}}, "run_times": {"this_calculation": ["Our DFT code, BLYP DFPT Γ-point phonons with their ground state (22 atoms, 3×3×3 k-mesh): 62 s on 16 vCPUs (Intel Xeon)."]}}